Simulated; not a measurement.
{"formula": "IrSeBr", "space_group": "P3m1", "property": "band gap", "method": {"name": "HSE06, without phonons or spin–orbit coupling, but for the values that name the coupling", "program": "dft", "known_error": "In our tests on nine compounds of Pd, Pt or Ir without moments, none an oxide, fluoride or chloride, HSE06 missed the measured gap by 0.3 eV on average, either way."}, "notes": ["In our tests on eight semiconductors of Ru or Ir, HSE06's gaps were 0.3 eV wider than measured on average, and r²SCAN's were the nearer in six.", "HSE06's band edges were sought on its k-mesh, at points where the ground state's bands lie at or near their edges, and where its own levels pointed to a narrower gap. So a place that symmetry doesn't fix is usually taken from those bands, and is only rough.", "The change that spin–orbit coupling makes to the gap is from HSE06 made self-consistent with it.", "Coordinates of k are in the reciprocal axes of the conventional cell."], "structure": {"cell": {"a": 3.626, "c": 5.955}, "sites": [["Ir", "1a", 0, 0, 0], ["Se", "1b", "1/3", "2/3", 0.2079], ["Br", "1c", "2/3", "1/3", 0.7334]], "relaxed_in": "r²SCAN+rVV10", "starting_structure": "a calculated one from the Alexandria database"}, "values": {"band_gap_eV": 2.19, "gap_type": "indirect", "valence_top_at": "near k = (0, 0.18, 0.37)", "conduction_bottom_at": "K", "least_direct_gap_eV": 2.31, "least_direct_gap_at": "near k = (0.01, 0.24, 0.34)", "band_gap_with_spin_orbit_eV": 1.83, "least_direct_gap_with_spin_orbit_eV": 1.88}, "ground_state": {"method": "r²SCAN+rVV10", "program": "dft", "energy_above_hull_meV_per_atom": 54, "band_gap_eV": 1.39, "band_gap_with_spin_orbit_eV": 1.07, "magnetic_order": "none"}, "notes_on_the_results": {"notes": ["The remaining notes are on the crystal's structure and ground state.", "The crystal's relaxation began in space group Cm with 3 atoms in the primitive cell, and ended within 0.03 Å of the higher symmetry of space group P3m1."]}, "run_times": {"this_property": ["HSE06 single point with band energies, 2 runs (3 atoms): 7 s (75 k-points, bands at 4 k-points) and 17 s (288 k-points, bands at 3 k-points) on 16 vCPUs (Intel Xeon).", "HSE06+SOC single point with band energies (3 atoms, 75 k-points, bands at 4 k-points): 70 s on 16 vCPUs (Intel Xeon).", "Together these used 25 vCPU-minutes."]}}